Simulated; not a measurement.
{"formula": "Sr2TaO3N", "space_group": "Cmcm", "property": "band gap", "method": {"name": "HSE06, without phonons or spin–orbit coupling, but for the values that name the coupling", "program": "dft", "known_error": "In our tests on 150 semiconductors to which it gave 1 to 4 eV, HSE06 missed the measured gap by 0.3 eV on average, and was up to about 1 eV too narrow in ionic ones."}, "notes": ["The change that spin–orbit coupling makes to the gap is from HSE06 made self-consistent with it.", "Coordinates of k are in the reciprocal axes of the conventional cell."], "structure": {"cell": {"a": 12.502, "b": 5.778, "c": 5.718}, "sites": [["Sr", "8g", 0.1444, 0.2299, 0.25], ["Ta", "4c", 0, 0.7319, 0.25], ["O", "4a", 0, 0, 0], ["O", "8g", 0.1604, 0.775, 0.25], ["N", "4b", 0, 0.5, 0]], "relaxed_in": "r²SCAN", "starting_structure": "a calculated one from the Open Quantum Materials Database"}, "values": {"band_gap_eV": 2.0, "gap_type": "direct", "valence_top_at": "Γ", "conduction_bottom_at": "Γ", "least_direct_gap_eV": 2.0, "band_gap_with_spin_orbit_eV": 2.0, "least_direct_gap_with_spin_orbit_eV": 2.0}, "ground_state": {"method": "r²SCAN", "program": "dft", "energy_above_hull_meV_per_atom": 0, "band_gap_eV": 1.39, "band_gap_with_spin_orbit_eV": 1.38, "magnetic_order": "none"}, "notes_on_the_results": {"notes": ["The conduction bands are as low at the zone-boundary point k = (1, 0, 0), to within 0.01 eV."]}, "run_times": {"this_property": ["HSE06 single point with band energies, 2 runs (14 atoms, bands at 1 k-point): 12 s (3×3×3 k-mesh) and 24 s (90 k-points) on 16 vCPUs (AMD EPYC).", "HSE06+SOC single point with band energies (14 atoms, 3×3×3 k-mesh, bands at 1 k-point): 86 s on 16 vCPUs (AMD EPYC).", "Together these used 33 vCPU-minutes."]}}